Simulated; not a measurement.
{"defect": "interstitial H", "place": "1.7 Å into the amorphous Al₂O₃ from interface 2, ZnO(11-20) over amorphous Al₂O₃", "stack": "amorphous Al₂O₃ on ZnO(11-20)", "series": ["interstitial H in a stack of amorphous Al₂O₃ on ZnO(11-20), by its depth at interface 2, ZnO(11-20) over amorphous Al₂O₃"], "model": "The clean cell has 253 atoms and is 11.2 × 10.4 Å in the plane. It repeats 13 Å of ZnO and 12 Å of amorphous Al₂O₃, with no vacuum. The periodic stack has 13 Å of ZnO(11-20), at its own lattice, and 12 Å of amorphous Al₂O₃, with two abrupt interfaces and no hydrogen. The glass was melted and quenched between the crystal's faces, with springs to keep the crystal whole, on the learned potential NEP89, and then annealed on the learned potential PET-MAD, while a restraint kept the layers from polarising along the normal. This one was chosen from 8 that r²SCAN relaxed, by their energies, gaps, built-in fields and odd coordinations. r²SCAN aged it by keeping whichever of 210 local disturbances lowered it without ordering the glass further, and relaxed its atoms and its period. One that lowered it by 0.3 eV, at rough settings, wasn't kept. It is one model of many possible local structures. The disorder of so small a cell leaves a built-in field of about 0.7 V/nm in the film, in HSE06, which shifts its levels with depth.", "method": "Plane-wave PAW DFT in our DFT code, with waves that fade out about a cutoff of 510 eV and end at 561, the one k-point (¼, ¼, ¼) and 0.01 eV of Gaussian smearing. The meta-GGA r²SCAN and the screened hybrid HSE06 each relaxed all the atoms, at a fixed lattice. The learned potential PET-MAD, which knows no charge, relaxed 74 starts near this site and proposed 26 forms. Rough neutral single points, and then the relaxed states' orbitals, suggested which charges could be stable with the Fermi level between about -0.6 and 4.1 eV on HSE06's scale below. No charge past ±4 was tried, nor past ±2 in a cell that differs from the clean one only by an O atom or an added H. r²SCAN relaxed the likeliest forms, and some that were built by rule, with the charge +1, 0 or −1. In each charge that it held, it also relaxed any new form among the lowest two that another learned potential found from those forms and 32 or more distortions. That search had two rounds, whose starts and forms are counted together, repeats included. The second had more and other distortions, and handed up to twice as many forms to r²SCAN. HSE06 relaxed the lowest of them and further starts, with the charge +1, 0 or −1. Each charge's lowest state was then solved again, in every functional, with a free spin and a search for lower electronic states. A charge counts only if it stays at the defect. Its periodic images are removed by this study's own solution of Komsa and Pasquarello's model, with a Gaussian charge and a fitted dipole between layers of calculated permittivity, lined up at the far atoms. As a check, HSE06 relaxed each state again in a cell of twice the area, without that search. A layer's band edges are calculated apart, in the same functional on a k-mesh, and lined up by the potential at its inner atoms. They are the bulk material's, and lack a thin layer's confinement, though a monolayer's are those of the lone sheet. A crystal's have r²SCAN's shift from spin–orbit coupling, which nothing else has, and a glass's lie in the tails of its bands. No energy has vibrations or temperature.", "known_errors": "Against 10 measured levels of dangling bonds at Si and SiC under SiO₂, HSE06 was 0.58 eV off on average (28% of the gap). That failed our check, as it did no better between like cases than predicting no change. On Si its +1/0 levels were on average 0.31 eV too low (28%), and its 0/−1 levels 0.13 eV too high (12%). On SiC those of a C adatom over a second-layer C, which may not be the measured centre, were 2.01 eV too high (62%). Against 46 measured levels of main-group defects in bulk crystals, placed in the middle of such stacks' channels, HSE06 gave a value for 43, and was 0.13 eV off on average (7% of the gap). That missed our marks, but beat predicting no change between like cases. Against 24 measured levels of transition metals placed likewise, HSE06 was 0.18 eV off on average (13% of the gap). That passed our check. Against 9 measured levels in insulators, which are less surely assigned, HSE06 gave a value for 7, and was 0.54 eV off on average (8% of the insulator's calculated gap), mostly too low. That missed our marks, but beat predicting no change between like cases. Against 36 measured valence offsets at insulators, HSE06 was 0.73 eV off on average (36% of their size), mostly too low. That missed our marks, but beat predicting no change between like cases. HSE06's isotropic hyperfine couplings were a median of 22% from 9 measured ones. That missed our marks, but beat predicting no change between like cases. This stack's HSE06 barrier for holes from ZnO into amorphous Al₂O₃, as a mean over its interfaces, is 0.93 eV (85%) under the median of 2 laboratories' measurements. A 4×4 k-mesh moved r²SCAN's formation energies of seven defects by up to 0.03 eV (about 1%) in a stack on Si that is 12 Å wide, and a Si vacancy's by 0.18 eV (about 5%) in one of 11 Å. The search for forms had one round unless the method says two, and it can miss a lower one, above all in a glass. After one round, a harder search put some charge over 0.1 eV lower in r²SCAN in 18 of 70 random defects, by 0.55 eV on average (19% of those formation energies) and up to 1.3. After two, a third round did so in 8 of 50 others, by 0.47 eV on average (23% of those formation energies) and up to 1.0. A state with fewer than two unpaired electrons had our DFT code's light search for lower electronic states, and its standard one lowered none of 180 such states. In 139 defects, VASP's r²SCAN levels on the same structures differed by 0.02 eV on average (0.8% of the first layer's HSE06 gap).", "notes": ["In HSE06 these atoms have left their sites in the clean stack, by up to 1.6 Å: in charge −1, O190. The energies and levels of such a charge include that rearrangement.", "A cell of twice the area moves HSE06's energy of charge −1 by +0.19 eV, so the values aren't converged to better than that.", "In a cell of twice the area, charge −1 relaxed to other bonds, which is part of its change there.", "The defect may have further levels in its own layer's wider gap, since a charge whose orbital lies in the bands of ZnO can't be kept on it here.", "In charge +1 it lies 0.5 Å into the ZnO from interface 2, ZnO(11-20) over amorphous Al₂O₃.", "At a level outside the gap of ZnO, one of the two charges would in time give its carrier to those bands. It stays at the defect here, since this thin cell's gap is wider or its own atoms hold it."], "conventions": "Edges, levels and orbitals count from each functional's own valence edge of ZnO, where that layer comes nearest to the defect. A formation energy has the Fermi level there, and exchanges atoms with H₂ molecules. Atoms keep their numbers in the clean stack. The near atoms' places count from the defect's centre, with z across the layers. Each is at its periodic image nearest that, so a bond may cross the cell's edge. An IAO charge is an atom's charge in our DFT code's intrinsic atomic orbitals. A distortion includes any shift of whole layers against each other, which so small a cell can exaggerate.", "band_edges_eV": {"HSE06": {"ZnO": {"valence": 0.0, "conduction": 2.52}, "amorphous Al₂O₃": {"valence": -0.5, "conduction": 4.94}}, "HISS": {"ZnO": {"valence": 0.0, "conduction": 3.44}, "amorphous Al₂O₃": {"valence": -0.59, "conduction": 5.92}}, "TASK": {"ZnO": {"valence": 0.0, "conduction": 2.21}, "amorphous Al₂O₃": {"valence": -0.69, "conduction": 5.43}}, "r²SCAN": {"ZnO": {"valence": 0.0, "conduction": 1.24}, "amorphous Al₂O₃": {"valence": -0.59, "conduction": 3.78}}, "G₀W₀ from HSE06, in the bulk crystal, on HSE06's scale, with no like correction to the defect's levels": {"known_error": "G₀W₀'s edges aren't shown to be better than the hybrids'. It has no vertex terms or vibrations, its gap of Si is 1.41 eV, or 26% over the 1.12 measured at room temperature, and a start from r²SCAN made seven crystals' gaps 6 to 15% narrower.", "ZnO": {"valence": -1.18, "conduction": 2.63}}}, "lowest held charges as the Fermi level rises through the gap of ZnO": {"HSE06": ["+1"], "HISS": ["+1"], "TASK": ["+1"], "r²SCAN": ["+1"]}, "charge_transition_levels": [{"charges": "+1/0", "eV": {"HSE06": 5.01, "HISS": 5.6, "TASK": 4.43, "r²SCAN": 3.9}, "against ZnO": {"over the conduction edge": ["HSE06", "HISS", "TASK", "r²SCAN"]}, "in_HSE06": {"both_charges_can_be_the_lowest": false, "mass_weighted_distortion_angstrom_root_u": 9.4, "note": "The two charges differ in their bonds, so the distortion and any relaxation energy include that rebonding, which may have a barrier.", "from the edges of ZnO, eV": {"over_valence": 5.01, "under_conduction": -2.49}, "from the edges of amorphous Al₂O₃, eV": {"over_valence": 5.51, "under_conduction": -0.07}, "at the fixed atoms of charge 0": {"vertical_level_eV": 0.07, "relaxation_energy_eV": 4.94}, "eV in a cell of twice the area": 4.99}}, {"charges": "+1/−1", "eV": {"HSE06": 3.36, "HISS": 3.85, "TASK": 2.71, "r²SCAN": 2.39}, "against ZnO": {"over the conduction edge": ["HSE06", "HISS", "TASK", "r²SCAN"]}, "in_HSE06": {"both_charges_can_be_the_lowest": true, "mass_weighted_distortion_angstrom_root_u": 16.8, "note": "The two charges differ in their bonds, so the distortion and any relaxation energy include that rebonding, which may have a barrier.", "from the edges of ZnO, eV": {"over_valence": 3.36, "under_conduction": -0.84}, "from the edges of amorphous Al₂O₃, eV": {"over_valence": 3.86, "under_conduction": 1.58}, "eV in a cell of twice the area": 3.45}}, {"charges": "0/−1", "eV": {"HSE06": 1.71, "HISS": 2.11, "TASK": 0.99, "r²SCAN": 0.89}, "against ZnO": {"in the gap": ["HSE06", "HISS", "TASK", "r²SCAN"]}, "in_HSE06": {"both_charges_can_be_the_lowest": false, "mass_weighted_distortion_angstrom_root_u": 13.1, "note": "The two charges differ in their bonds, so the distortion and any relaxation energy include that rebonding, which may have a barrier.", "from the edges of ZnO, eV": {"over_valence": 1.71, "under_conduction": 0.81}, "from the edges of amorphous Al₂O₃, eV": {"over_valence": 2.21, "under_conduction": 3.23}, "eV in a cell of twice the area": 1.91}}], "U = E(q+1) + E(q−1) − 2E(q), in eV, by q": {"0": {"HSE06": -3.3, "HISS": -3.49, "TASK": -3.44, "r²SCAN": -3.01}}, "charge_states": [{"charge": "+1", "formation_energy_eV": {"HSE06": -2.54, "HISS": -3.07, "r²SCAN": -1.56}, "in_HSE06": {"net_spin_moment_mu_B": 0, "atoms": [{"atom": "H254", "bonds_angstrom": {"O228": 0.972}, "iao_charge": 0.34}, {"atom": "Zn4", "bonds_angstrom": {"O182": 1.958, "O107": 1.974, "O245": 1.992, "O216": 2.25}, "bond_angles_degrees": [86.6, 92.8, 105.2, 108.8, 127.7, 128.1], "iao_charge": 1.49, "iao_charge_in_the_clean_stack": 1.48}, {"atom": "O228", "bonds_angstrom": {"H254": 0.972, "Al161": 1.871, "Zn15": 2.077}, "bond_angles_degrees": [94.2, 110.6, 112.5], "iao_charge": -0.95, "iao_charge_in_the_clean_stack": -1.25}], "new_bonds_angstrom": {"Zn4–O216": 2.25, "O228–H254": 0.97}, "broken_bonds_angstrom": {"Zn4–O228": 3.2}, "largest_move_of_a_host_atom_angstrom": {"within 5 Å": 0.78, "beyond": 0.1}, "included_correction_for_periodic_images_eV": 0.12, "near_atoms_angstrom": {"O197": [1.48, -0.02, 0.62], "Al166": [-1.6, -1.35, -0.65], "O213": [-2.1, 0.49, -0.96], "Al174": [2.15, 0.8, -0.82], "O190": [-0.32, -2.43, 0.09], "Al153": [1.56, -1.88, 0.76], "O182": [-2.26, -0.81, 1.09], "Zn5": [1.13, 0.85, 2.25], "O228": [-1.11, 1.2, 2.11], "Al161": [-2.39, 1.05, 0.76], "O242": [-0.55, -1.45, -2.24], "O201": [1.39, 2.45, -0.77], "O226": [2.32, -1.66, -1.0], "H254": [-0.69, 2.08, 2.13], "O181": [1.66, 0.78, -2.56], "Zn4": [-1.17, -1.99, 2.2], "O245": [0.81, -1.94, 2.46], "Zn15": [-2.02, 1.4, 3.96], "O107": [-2.03, -1.99, 3.98], "O216": [-1.23, -4.24, 2.33]}}, "change of HSE06's formation energy in a cell of twice the area, eV": 0.02, "higher_forms_without_the_electronic_search": {"HSE06": [{"eV_higher": 0.13, "net_spin_moment_mu_B": 0, "new_bonds_angstrom": {"Zn4–O190": 2.2, "Zn4–O216": 2.09, "O228–H254": 0.97}, "broken_bonds_angstrom": {"Zn4–O228": 3.26}}], "r²SCAN": [{"eV_higher": 0.14, "net_spin_moment_mu_B": 0, "new_bonds_angstrom": {"Zn4–O190": 2.2, "Zn4–O216": 2.1, "O228–H254": 0.97}, "broken_bonds_angstrom": {"Zn4–O228": 3.26}}, {"eV_higher": 0.3, "net_spin_moment_mu_B": 0, "new_bonds_angstrom": {"Zn4–O216": 2.03, "O182–H254": 1.03}, "broken_bonds_angstrom": {"Zn4–O228": 3.38, "Al161–O182": 2.52}}, {"eV_higher": 0.52, "net_spin_moment_mu_B": 0, "new_bonds_angstrom": {"O197–H254": 0.97}}]}}, {"charge": "0", "formation_energy_eV": {"HSE06": 2.47, "HISS": 2.53, "r²SCAN": 2.33}, "in_HSE06": {"net_spin_moment_mu_B": 1, "atoms": [{"atom": "H254", "bonds_angstrom": {}, "iao_charge": 0.0}], "largest_move_of_a_host_atom_angstrom": {"within 5 Å": 0.1, "beyond": 0.04}, "hirshfeld_spins": {"H254": 0.4, "O197": 0.24, "Al166": 0.09}, "hyperfine_couplings_MHz": [{"atom": "H254", "isotope": "H-1", "isotropic": 1003.2, "principal_values": [996.0, 1002.8, 1010.8]}, {"atom": "O197", "isotope": "O-17", "isotropic": -129.6, "principal_values": [-209.2, -90.1, -89.5]}, {"atom": "O213", "isotope": "O-17", "isotropic": -48.1, "principal_values": [-63.4, -40.5, -40.4]}, {"atom": "O190", "isotope": "O-17", "isotropic": -21.4, "principal_values": [-29.8, -17.3, -17.2]}], "localised_orbitals": [{"eV": 0.87, "spin": "up", "filling": 1.0, "share_on_the_near_atoms": 0.93, "largest_shares": {"H254": 0.45, "O197": 0.28}}, {"eV": 4.35, "spin": "down", "filling": 0.0, "share_on_the_near_atoms": 0.44, "largest_shares": {"H254": 0.23, "O197": 0.09}}], "included_correction_for_periodic_images_eV": 0.0, "near_atoms_angstrom": {"H254": [0.0, 0.0, 0.0], "O197": [1.54, 0.04, 0.71], "Al166": [-1.56, -1.36, -0.63], "O213": [-2.17, 0.46, -0.95], "O190": [-0.23, -2.45, 0.02], "Al174": [2.19, 0.76, -0.82], "Al153": [1.54, -1.88, 0.78], "Zn5": [0.84, 1.04, 2.28], "Al161": [-2.34, 0.97, 0.83], "O228": [-1.14, 0.87, 2.25], "O182": [-2.32, -0.93, 1.04], "O242": [-0.56, -1.46, -2.27], "O201": [1.44, 2.41, -0.79], "Zn4": [-1.07, -1.26, 2.46], "O226": [2.32, -1.57, -0.99], "O181": [1.68, 0.76, -2.57], "O245": [0.77, -1.9, 2.47]}}, "change of HSE06's formation energy in a cell of twice the area, eV": 0.0, "higher_forms_without_the_electronic_search": {"r²SCAN": [{"eV_higher": 0.11, "net_spin_moment_mu_B": 1, "new_bonds_angstrom": {"Al141–O231": 1.98}, "broken_bonds_angstrom": {"Al153–O231": 2.9}}]}}, {"charge": "−1", "formation_energy_eV": {"HSE06": 4.18, "HISS": 4.64, "r²SCAN": 3.22}, "in_HSE06": {"net_spin_moment_mu_B": 0, "atoms": [{"atom": "H254", "bonds_angstrom": {"Al153": 1.752, "Al166": 1.881}, "bond_angles_degrees": [175.0], "iao_charge": -0.31}, {"atom": "Al147", "bonds_angstrom": {"O126": 1.689, "O190": 1.739, "O202": 1.832, "O117": 1.833}, "bond_angles_degrees": [85.8, 97.8, 100.5, 115.9, 127.6, 128.9], "iao_charge": 1.32, "iao_charge_in_the_clean_stack": 1.27}, {"atom": "O231", "bonds_angstrom": {"Al162": 1.713, "Al141": 1.878, "Zn6": 1.936}, "bond_angles_degrees": [109.8, 115.9, 123.0], "iao_charge": -1.03, "iao_charge_in_the_clean_stack": -0.98}, {"atom": "Al153", "bonds_angstrom": {"H254": 1.752, "O197": 1.777, "O245": 1.83, "O226": 1.838, "O121": 1.891}, "iao_charge": 1.13, "iao_charge_in_the_clean_stack": 1.19}, {"atom": "O190", "bonds_angstrom": {"Al147": 1.739, "Al166": 1.808, "Al137": 1.89}, "bond_angles_degrees": [97.8, 101.9, 143.3], "iao_charge": -0.93, "iao_charge_in_the_clean_stack": -0.91}], "new_bonds_angstrom": {"Al137–O190": 1.89, "Al141–O231": 1.88, "Al153–H254": 1.75, "Al166–H254": 1.88}, "broken_bonds_angstrom": {"Al147–O231": 3.14, "Al153–O190": 3.84, "Al153–O231": 3.27}, "largest_move_of_a_host_atom_angstrom": {"within 5 Å": 1.62, "beyond": 0.5}, "included_correction_for_periodic_images_eV": 0.12, "near_atoms_angstrom": {"H254": [0.0, -1.42, 0.1], "O197": [1.82, 0.35, 0.69], "Al153": [1.62, -1.42, 0.76], "O213": [-2.07, 0.4, -0.95], "Al166": [-1.73, -1.59, -0.61], "O228": [-1.04, 0.79, 2.19], "Al161": [-2.31, 0.9, 0.81], "Al174": [2.3, 1.18, -0.78], "Zn5": [0.91, 1.25, 2.22], "O182": [-2.37, -1.01, 1.06], "O242": [-0.61, -1.61, -2.24], "Zn4": [-1.03, -1.3, 2.4], "O226": [2.25, -1.76, -0.93], "O181": [1.68, 0.87, -2.47], "O245": [0.83, -1.93, 2.33], "O201": [1.58, 2.78, -0.83], "O190": [-1.54, -3.35, -0.25], "O121": [3.29, -2.19, 1.21], "Al141": [1.59, 3.96, 0.69], "O126": [-0.07, 4.44, 0.33], "O117": [0.59, -4.05, -1.84], "Zn6": [0.71, -4.02, 2.41], "Al147": [-0.64, -4.77, -0.7], "O231": [1.95, -4.66, 1.07], "Al137": [-3.27, -4.01, -0.63], "Al162": [3.54, -4.02, 1.16], "O202": [-2.27, 4.91, -1.08]}}, "change of HSE06's formation energy in a cell of twice the area, eV": 0.19, "higher_forms_without_the_electronic_search": {"HSE06": [{"eV_higher": 0.16, "net_spin_moment_mu_B": 0, "new_bonds_angstrom": {"Al141–O231": 1.88, "Al153–H254": 1.79, "Al166–H254": 1.8}, "broken_bonds_angstrom": {"Al147–O231": 2.83, "Al153–O190": 2.88, "Al153–O231": 3.36}}], "r²SCAN": [{"eV_higher": 0.14, "net_spin_moment_mu_B": 0, "new_bonds_angstrom": {"Al141–O231": 1.88, "Al153–H254": 1.79, "Al166–H254": 1.8}, "broken_bonds_angstrom": {"Al147–O231": 2.84, "Al153–O190": 2.9, "Al153–O231": 3.36}}, {"eV_higher": 0.26, "net_spin_moment_mu_B": 0, "new_bonds_angstrom": {"Zn4–O216": 2.2, "Al137–O190": 2.05, "Al141–O231": 1.88, "Al153–H254": 1.76, "Al166–H254": 1.82}, "broken_bonds_angstrom": {"Zn4–O228": 3.36, "Al147–O231": 3.06, "Al153–O190": 3.66, "Al153–O231": 3.31}}, {"eV_higher": 0.38, "net_spin_moment_mu_B": 0, "new_bonds_angstrom": {"Al161–H254": 1.67}}, {"eV_higher": 0.53, "net_spin_moment_mu_B": 0, "new_bonds_angstrom": {"Al141–H254": 1.68, "Al161–H254": 1.92, "Al162–O183": 1.86}, "broken_bonds_angstrom": {"O121–Al162": 2.32, "Al141–O183": 2.88}}, {"eV_higher": 0.63, "net_spin_moment_mu_B": 0, "new_bonds_angstrom": {"Al166–H254": 1.63}, "broken_bonds_angstrom": {"O125–Al166": 3.09}}, {"eV_higher": 0.77, "net_spin_moment_mu_B": 0, "new_bonds_angstrom": {"Zn4–O190": 2.06, "Al153–H254": 1.68, "Al156–H254": 1.79}, "broken_bonds_angstrom": {"Zn4–O228": 3.19, "Al147–O231": 2.48, "Al153–O190": 3.21}}]}}], "agreement_of_the_functionals": {"formation_energies_of_one_sign": "3 of 3"}, "run_times": ["r²SCAN relaxation in our DFT code (253 atoms): 73 s on 16 vCPUs (AMD EPYC).", "search of the defect's forms with the learned potential PET-MAD, 2 runs (254 atoms): 314 to 410 s each on 16 vCPUs (AMD EPYC, Intel Xeon).", "r²SCAN single point with a search for lower states in our DFT code (253 atoms): 106 s on 16 vCPUs (AMD EPYC).", "r²SCAN rough single points on the proposed forms in our DFT code, 8 runs (254 atoms): 36 to 152 s each on 16 vCPUs (AMD EPYC 9755, Intel Xeon 6975P-C).", "r²SCAN relaxation in our DFT code, 28 runs (253 to 254 atoms): 10 to 26 s each on one H100.", "relaxations with a learned potential, and not DFT, 6 runs (254 atoms): 10 to 20 s each on one shared H100.", "r²SCAN single point with a search for lower states in our DFT code, 3 runs (254 atoms): 11 to 13 s each on one H100.", "HSE06 relaxation in our DFT code (253 atoms): 286 s on 16 vCPUs (AMD EPYC).", "HSE06 single point with a search for lower states in our DFT code (253 atoms): 45 s on one H200.", "HSE06 relaxation in our DFT code, 8 runs (254 to 507 atoms): 14 to 69 s each on one H100.", "HSE06 single point with a search for lower states in our DFT code, 4 runs (254 atoms): 34 to 69 s each on one H100.", "HISS single point with a search for lower states in our DFT code, 3 runs (254 atoms): 46 to 50 s each on one H100.", "HISS single point with a search for lower states in our DFT code (253 atoms): 56 s on one H200.", "TASK single point with a search for lower states in our DFT code, 3 runs (254 atoms): 11 to 13 s each on one H100.", "TASK single point with a search for lower states in our DFT code (253 atoms): 144 s on 16 vCPUs (AMD EPYC).", "HSE06 relaxation in our DFT code (506 atoms): 1,159 s on 60 vCPUs (Intel Xeon)."]}